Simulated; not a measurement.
{"formula": "Cu4SeS3", "space_group": "Pmn2_1", "property": "relaxed structure and formation energy", "method": {"name": "r²SCAN", "program": "dft", "known_error": "On compounds other than oxides and halides in our tests, it missed measured formation enthalpies by 0.06 eV per atom and volumes by 1.6% on average. Its competing phases and elements may have used any of our builds. Put on one zero, their energies agreed within 0.13 meV per atom in nine of ten, but about one magnetic run in fifty ended in another state."}, "notes": ["A learned potential took the relaxation's first steps, and DFT finished it. No distortion of lower symmetry was looked for, except any that an order of spins or orbitals brings, so the crystal may be unstable against one.", "The hull is built from a list of measured and predicted phases of these elements, in the same method. Most of those were relaxed by a learned potential and then loosely by DFT, which in a few left the potential's cell as it was.", "In our tests the cohesive energies of 22 transition metals missed by 0.4 eV per atom on average, and a compound carries its elements' errors in proportion.", "The states at the Fermi level are averaged over about 0.1 eV.", "A label such as Cu1 counts that element's sites, in the structure's order.", "The formation energy is relative to fcc Cu, trigonal Se and orthorhombic S₈.", "Our list of phases has no other structure of this formula, so none was compared."], "values": {"formation_energy_eV_per_atom": -0.239, "energy_above_hull_meV_per_atom": 33, "cohesive_energy_eV_per_atom": 3.61, "band_gap_eV": 0.0, "states_at_fermi_level_per_eV_per_atom": 0.75, "unenhanced_sommerfeld_coefficient_mJ_per_K2_per_mol_of_atoms": 1.76, "density_g_per_cm3": 4.98, "volume_Å3_per_atom": 17.91, "magnetic_order": "none", "dimensions_of_bonding": 3, "is_polar": true, "nearest_neighbours_Å": {"Cu–S": 2.23, "Cu–Se": 2.36}, "neighbours": {"Cu1": "3 S at 2.24 Å and 1 Se at 2.36 Å [CuS₃Se tetrahedron]", "Cu2": "3 S (1 at 2.23 and 2 at 2.24 Å) and 1 Se at 2.37 Å [CuS₃Se tetrahedron, angles 104 to 115°]", "Cu3": "3 S (1 at 2.23 and 2 at 2.24 Å) and 1 Se at 2.38 Å [CuS₃Se tetrahedron, angles 104 to 115°]", "Se": "4 Cu (1 at 2.36, 1 at 2.37 and 2 at 2.38 Å)", "S1": "4 Cu (1 at 2.23 and 3 at 2.24 Å)", "S2": "4 Cu (1 at 2.23 and 3 at 2.24 Å)"}, "shortest_distances_of_other_pairs_Å": {"Cu–Cu": 3.47}, "lowest_mixture_of_other_formulas": [{"formula": "CuS", "space_group": "R-3m", "share_of_atoms": 0.625, "formation_energy_eV_per_atom": -0.293, "structure_is_from": "our own calculations"}, {"formula": "Cu3Se2S", "space_group": "Cmcm", "share_of_atoms": 0.375, "formation_energy_eV_per_atom": -0.239, "structure_is_from": "OQMD"}], "energy_above_that_mixture_meV_per_atom": 33}, "structure": {"cell": {"a": 7.252, "b": 6.307, "c": 6.265}, "sites": [["Cu", "2a", 0, 0.1645, 0], ["Cu", "2a", 0, 0.8147, 0.4804], ["Cu", "4b", 0.239, 0.6594, 0.9803], ["Se", "2a", 0, 0.163, 0.6236], ["S", "2a", 0, 0.8316, 0.1252], ["S", "4b", 0.2494, 0.3343, 0.1241]], "relaxed_in": "r²SCAN", "before_relaxation": {"source": "a calculated one from the Alexandria database", "space_group": "Pmn2_1", "cell": {"a": 7.392, "b": 6.341, "c": 6.288}, "sites": [["Cu", "2a", 0, 0.1637, 0], ["Cu", "2a", 0, 0.8146, 0.4792], ["Cu", "4b", 0.2387, 0.6584, 0.9789], ["Se", "2a", 0, 0.165, 0.6215], ["S", "2a", 0, 0.8291, 0.1226], ["S", "4b", 0.2494, 0.3318, 0.1216]]}}, "notes_on_the_results": {"notes": ["Through its 1 Se and 3 S, each Cu shares corners with 12 Cu (Cu–S/Se–Cu 102 to 113°).", "The CuS in the mixture lies 8 meV per atom below a measured form, which is in space group P6_3/mmc (COD 9009723).", "The relaxed crystal is itself among the listed phases, one from Alexandria.", "No lower state came from starting with parallel or opposed spins."]}, "run_times": {"relaxation_and_ground_state": ["The learned potential PET-MAD, first guess at the structure, which DFT may not use (16 atoms): 12 s on 4 vCPUs (AMD EPYC).", "r²SCAN single point, 2 runs (16 atoms): 27 s (120 k-points, light settings) and 37 s (36 k-points, spin-polarised) on 4 vCPUs (AMD EPYC).", "r²SCAN single point, 11 runs (16 atoms): from 13 s to 28 s (both of those: 120 k-points, spin-polarised, light settings) on 16 vCPUs, summing to 3.5 min.", "r²SCAN relaxation, 2 runs (16 atoms): 26 s (150 k-points, 6 steps) and 40 s (336 k-points, 4 steps) on 16 vCPUs (AMD EPYC).", "r²SCAN single point with band energies (16 atoms, 150 k-points, bands at 174 k-points): 33 s on 16 vCPUs (AMD EPYC).", "Together these used 88 vCPU-minutes."]}}